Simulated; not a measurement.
{"formula": "La2InSn5", "space_group": "Pbam", "property": "electric field gradients and quadrupole couplings", "method": {"name": "r²SCAN", "program": "dft", "known_error": "In our tests on 74 crystals, 83 quadrupole couplings of various elements lay typically 10% from the measured ones, and within 25% four times in five, though small ones can be far off."}, "notes": ["The gradients are for atoms at rest. Vzz is the tensor's principal value of largest size. A coupling is the size of eQVzz/h, for the isotope's tabulated quadrupole moment Q (Stone, IAEA, INDC(NDS)-0833, 2021). A site's number counts its element's sites in the structure's order.", "Spin–orbit coupling is left out, which can move the gradients at and beside In and Sn. In our tests it moved some heavy elements' by next to nothing, and Bi's in Bi₂Se₃ by over half."], "caution": "Some of these results are doubtful; see the notes after them.", "structure": {"cell": {"a": 6.762, "b": 13.558, "c": 4.808}, "sites": [["La", "4g", 0.2412, 0.3721, 0], ["In", "2b", 0, 0, 0.5], ["Sn", "2d", 0, 0.5, 0.5], ["Sn", "4g", 0.2427, 0.122, 0], ["Sn", "4h", 0.0087, 0.7505, 0.5]], "relaxed_in": "r²SCAN", "starting_structure": "a guess, made by putting other elements into another crystal's structure, and relaxing or resizing it with learned potentials"}, "values": {"sites": {"La": {"Vzz_1e21_V_per_m2": null}, "In": {"Vzz_1e21_V_per_m2": 7.89, "asymmetry": 0.09, "Vzz_axis": "at 46° to its shortest bond (to Sn)", "isotope": "115In", "quadrupole_coupling_size_MHz": 147, "highest_NQR_line_MHz": 24.5}, "Sn1": {"Vzz_1e21_V_per_m2": 17.8, "asymmetry": 0.25}, "Sn2": {"Vzz_1e21_V_per_m2": 17.5, "asymmetry": 0.16}, "Sn3": {"Vzz_1e21_V_per_m2": 18.0, "asymmetry": 0.13}}}, "ground_state": {"method": "r²SCAN", "program": "dft", "energy_above_hull_meV_per_atom": 0, "magnetic_order": "none"}, "notes_on_the_results": {"notes": ["In 10²¹ V/m², Vzz comes out as −0.59 (asymmetry 0.08) at La. That isn't given as a value, since it changes much with the k-points.", "Among the atoms of In, Vzz lies along 2 different directions.", "By Löwdin's projections, In's p orbital along the axis of Vzz holds 0.55 electrons, and the two across it 0.66 each on average. These counts move charge from anions to cations, so they compare only between sites with like neighbours, and to about 0.03 electron. In our tests an imbalance of under 0.2 electron followed the gradient poorly.", "At Sn1, Sn2 and Sn3, a coarser mesh of k-points may change the gradient by up to a quarter, or by 0.04 × 10²¹ V/m² where it is small."]}, "run_times": {"this_property": ["r²SCAN single point with electric field gradients, 2 runs (16 atoms): 19 s (216 k-points) and 36 s (420 k-points) on 16 vCPUs (AMD EPYC).", "r²SCAN single point (16 atoms, 216 k-points): 24 s on 16 vCPUs (AMD EPYC).", "Together these used 21 vCPU-minutes."]}}